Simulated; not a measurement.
{"formula": "K3Li2ZnF8", "space_group": "C2/m", "property": "electric field gradients and quadrupole couplings", "method": {"name": "r²SCAN", "program": "dft", "known_error": "In our tests on 74 crystals, none a known magnet or with a U, 83 quadrupole couplings lay typically 10% from the measured ones, but small ones can be far off, and in four salts with nearly degenerate d orbitals Fe's Mössbauer splittings were mostly 1.6 to 3 times too large."}, "notes": ["The gradients are for atoms at rest. Vzz is the tensor's principal value of largest size. A coupling is the size of eQVzz/h, for the isotope's tabulated quadrupole moment Q (Stone, IAEA, INDC(NDS)-0833, 2021). A site's number counts its element's sites in the structure's order.", "The remaining notes are on the crystal's structure and ground state.", "Where the moments lie on non-metals, the gap in r²SCAN can be far narrower than a hybrid functional's.", "r²SCAN can choose the wrong magnetic order, or give one to a crystal that really has none."], "caution": "Some of these results are doubtful; see the notes after them.", "structure": {"cell": {"a": 9.807, "b": 5.692, "c": 7.202, "beta": 94.1}, "sites": [["K", "2a", 0, 0, 0], ["K", "4i", 0.3313, 0, 0.3545], ["Li", "4i", 0.3441, 0, 0.762], ["Zn", "2c", 0, 0, 0.5], ["F", "4i", 0.1616, 0, 0.7007], ["F", "4i", 0.4011, 0, 0.0139], ["F", "8j", 0.0879, 0.2428, 0.3439]], "relaxed_in": "r²SCAN", "starting_structure": "a calculated one from the Alexandria database"}, "values": {"sites": {"K1": {"Vzz_1e21_V_per_m2": -2.91, "asymmetry": 0.89, "isotope": "39K", "quadrupole_coupling_size_MHz": 4.25, "highest_NQR_line_MHz": 2.39}, "K2": {"Vzz_1e21_V_per_m2": 0.88, "asymmetry": 0.13, "isotope": "39K", "quadrupole_coupling_size_MHz": 1.28, "highest_NQR_line_MHz": 0.642}, "Li": {"Vzz_1e21_V_per_m2": 0.099, "asymmetry": 0.38, "isotope": "7Li", "quadrupole_coupling_size_MHz": 0.096, "highest_NQR_line_MHz": 0.049}, "Zn": {"Vzz_1e21_V_per_m2": 2.09, "asymmetry": 0.83, "Vzz_axis": "at 81° to its shortest bond (to F)", "isotope": "67Zn", "quadrupole_coupling_size_MHz": 6.17, "highest_NQR_line_MHz": 1.68}, "F1": {"Vzz_1e21_V_per_m2": 5.48, "asymmetry": 0.01}, "F2": {"Vzz_1e21_V_per_m2": 25.1, "asymmetry": 0.02}, "F3": {"Vzz_1e21_V_per_m2": 5.22, "asymmetry": 0.13}}}, "ground_state": {"method": "r²SCAN", "program": "dft", "energy_above_hull_meV_per_atom": 43, "magnetic_order": "antiferromagnetic", "kind_of_order_is_decided_in_this_method": false}, "notes_on_the_results": {"notes": ["The gradients are those of the magnetic state, whose order, uneven filling of the orbitals or slight distortion can give a site a gradient or an asymmetry that the structure's symmetry forbids. Where it makes a site's atoms differ, the largest is given. Vzz runs from +0.84 to +0.88 at K2. An NQR line leaves out the hyperfine field of that order, which would split it.", "Where the asymmetry is near 1, Vzz's sign and axis say little.", "The remaining notes are on the crystal's structure and ground state.", "The crystal's relaxation began in space group P-3m1 with 14 atoms in the primitive cell, and didn't keep that symmetry.", "The magnetic order is undecided, since a start with parallel spins from this structure ends lower.", "Against the structure on which the magnetic orders were first compared, the lowest one's relaxation strains the crystal by up to 4.4% and shifts atoms by up to 0.67 Å.", "Relaxed from the crystal's structure, a start with parallel spins ends as low or lower, so the magnetic order is in doubt."]}, "run_times": {"this_property": ["r²SCAN single point with electric field gradients (56 atoms, 144 k-points, spin-polarised): 3.6 min on 16 vCPUs (Intel Xeon)."]}}